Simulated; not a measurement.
{"formula": "YCuSe2", "space_group": "P3m1", "property": "piezoelectric response", "method": {"name": "r²SCAN, from the Berry phases and stresses of strained cells, the Born charges and the vibrations at Γ, at 0 K", "program": "dft", "known_error": "In our tests of r²SCAN on three crystals like wurtzite, d₃₃ was 2 to 20% from the measured one, and a soft crystal's coefficients, or those whose electrons' and atoms' parts largely cancel, can be much further off."}, "notes": ["The coefficients are the independent ones of one domain, in Voigt's notation, with x along a and y in the plane of a and b. e is for a held strain, and d for a free crystal. Both change sign in the inverted crystal.", "The remaining notes are on the crystal's structure and ground state.", "r²SCAN puts Cu's and Ag's filled d levels too high, so such a compound's gap is typically 0.6 to 1.1 eV too narrow, and can close."], "caution": "The crystal's structure or ground state is in some doubt; see the notes after the results.", "structure": {"cell": {"a": 4.08, "c": 6.404}, "sites": [["Y", "1a", 0, 0, 0], ["Cu", "1b", "1/3", "2/3", 0.3844], ["Se", "1b", "1/3", "2/3", 0.7628], ["Se", "1c", "2/3", "1/3", 0.2737]], "relaxed_in": "r²SCAN", "starting_structure": "a calculated one from the Materials Project"}, "values": {"largest_longitudinal_e_C_per_m2": 0.33, "largest_longitudinal_d_pC_per_N": 4.2, "largest_shear_d_pC_per_N": 8.3, "size_of_hydrostatic_d_pC_per_N": 1.7, "largest_longitudinal_g_mV_m_per_N": 31.3, "largest_thickness_coupling_k2_percent": 0.7, "largest_shear_thickness_coupling_k2_percent": 1.1, "largest_clamped_film_e31f_C_per_m2": 0.23, "largest_harvesting_figure_GPa": 0.36, "e_C_per_m2": {"e15": -0.2, "e22": 0.19, "e31": -0.08, "e33": -0.18}, "d_pC_per_N": {"d15": -7.5, "d22": 1.7, "d31": -0.2, "d33": -1.4}, "elastic_constants_GPa": {"C11": 122, "C12": 43.5, "C13": 40.6, "C33": 119, "C44": 22.8, "C14": 7.8}}, "ground_state": {"method": "r²SCAN", "program": "dft", "energy_above_hull_meV_per_atom": 12, "magnetic_order": "none"}, "notes_on_the_results": {"notes": ["The longitudinal e is largest in size along (x, y, z) = (0.00, −0.86, 0.50), at −0.33 C/m². Of that, +0.23 comes from the electrons with the atoms held, and −0.56 from the atoms' shifts, to which the vibration at 159 cm⁻¹ (60% Se and 35% Y, by kinetic energy) gives −0.47.", "A plate's most nearly longitudinal thickness vibration has a coupling k² of up to 0.7%, with the plate's normal along (x, y, z) = (0.00, −0.77, 0.63). Along it, the static permittivity with the cell held is 14.5, and the stiffness against stretching is 114 GPa. A shear thickness vibration's k² is up to 1.1%, with the normal along (x, y, z) = (0.00, 0.99, 0.14). Its motion is along (x, y, z) = (0.00, −0.01, 1.00), with an e of 0.20 C/m² in size and a stiffness at zero field of 24.8 GPa. The static permittivity along that normal is 16.7.", "In a film that its substrate holds in the plane, the transverse coefficient e₃₁,f, which is the charge on its faces for a stretch in the plane, is up to 0.23 C/m² in size, with the film's normal along (x, y, z) = (0.00, −0.92, 0.38). With that normal, e₃₁,f is +0.23 C/m² for a stretch along (x, y, z) = (1.00, 0.00, 0.00), against +0.20 for one across that. Of the +0.23, −0.31 comes from the electrons with the atoms held, and +0.54 from the atoms' shifts, to which the vibration at 163 cm⁻¹ (59% Se, 23% Cu and 18% Y, by kinetic energy) gives +0.50. The harvesting figure e₃₁,f²/ε is up to 0.36 GPa, with the normal along (x, y, z) = (0.00, −0.91, 0.41), where the film's relative permittivity is 15.9.", "In size, the largest longitudinal d is 4.2 pC/N, along (x, y, z) = (0.00, −0.85, 0.53). The largest voltage coefficient g of a plate with electrodes on its faces, which is d over the free crystal's permittivity, both along its normal, is 31.3 mV m/N, along (x, y, z) = (0.00, −0.79, 0.62). The largest shear coefficient of any cut is 8.3 pC/N in size, with the field along a, and the shear in a plane that contains the field. The hydrostatic coefficient, which is the polarisation that an equal pressure on all sides gives, is 1.7 pC/N in size. For a field along the polar axis, in whichever sense gives the larger result, the least of the three principal strain coefficients is 0.2 pC/N. That is no further from zero than its error of 0.8 pC/N, so its sign isn't settled.", "The remaining notes are on the crystal's structure and ground state.", "Another structure of this formula, one built by analogy with a form of CuScSe₂, in space group C2/m, lies 9 meV per atom below the crystal."]}, "run_times": {"this_property": ["r²SCAN DFPT Γ-point phonons, permittivity and Born charges with their ground state (4 atoms, 240 k-points, further k-points of its own for the field's response): 39 s on 4 vCPUs (AMD EPYC).", "r²SCAN single point with Berry-phase polarisation, 5 runs (4 atoms, 320 k-points): 4 to 7 s each on 4 vCPUs (AMD EPYC), summing to 31 s.", "Together these used 4.7 vCPU-minutes."]}}